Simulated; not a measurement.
{"formula": "Rh2VGe", "space_group": "I4/mmm", "property": "magnetic ground state among collinear orders", "method": {"name": "r²SCAN", "program": "dft", "known_error": "On metals of V to Ni other than oxides and halides in our tests, it told rightly whether a magnet has a net moment or is an antiferromagnet in 82 of 96, made strong magnets' net moments 14% too large on average, and gave moments to 13 of 22 that have no magnetic order. Its competing phases and elements may have used any of our builds. Put on one zero, their energies agreed within 0.13 meV per atom in nine of ten, but about one magnetic run in fifty ended in another state."}, "notes": ["The moments are spins alone, and a site's is that within a sphere whose radius is about 0.4 of its atom's shortest bond.", "The polarisation is averaged over about 0.1 eV.", "Moments that are too large can reverse the polarisation's sign, as they do in iron.", "In our tests r²SCAN made most magnetic metals' net moments too large, a few by over half. A weak moment can be several times too large, and even a large one may not be real."], "caution": "Some of these results are doubtful; see the notes after them.", "values": {"magnetic_order": "ferromagnetic", "kind_of_order_is_decided_in_this_method": false, "net_moment_μB_per_formula_unit": 1.32, "magnetisation_T": 0.28, "site_moments_μB": {"Rh": 0.04, "V": [1.55, 0.75]}, "spin_polarisation_at_fermi_level_percent": 50, "list_of_orders": [{"order": "parallel spins", "energy_meV_per_magnetic_atom": 0}, {"order": "spins opposed in none of the V–V pairs at 3.92 Å, all at 4.51 Å and none at 7.11 Å", "energy_meV_per_magnetic_atom": 0.1}, {"order": "spins opposed in half of the V–V pairs at 3.92 Å, 3/4 at 4.51 Å and none at 7.11 Å", "energy_meV_per_magnetic_atom": 3.5}, {"order": "spins opposed in all of the V–V pairs at 3.92 Å, half at 4.51 Å and all at 7.11 Å", "energy_meV_per_magnetic_atom": 3.6}]}, "structure": {"cell": {"a": 3.917, "c": 7.125}, "sites": [["Rh", "4d", 0, 0.5, 0.25], ["V", "2a", 0, 0, 0], ["Ge", "2b", 0, 0, 0.5]], "relaxed_in": "r²SCAN", "starting_structure": "a calculated one from the Alexandria database"}, "ground_state": {"method": "r²SCAN", "program": "dft", "energy_above_hull_meV_per_atom": 0}, "notes_on_the_results": {"notes": ["By their coarse meshes of k-points, the list's energies can be several meV off.", "The magnetic order is undecided, since an order that lay near or below parallel spins in rougher runs has no final run on this structure. The values are for the lowest that has one.", "This is the lowest state found from nine collinear starts. The list's distances and energies, per V, are from rougher runs with fewer k-points, on the structure to which parallel spins first relaxed. With the full k-points, and relaxed only where that promised a gain, the best other state lies 18.2 meV per V higher. The list leaves out further states, from +8.0 up.", "Parallel spins gain 17.1 meV per V by a distortion that changes the crystal's symmetry, to which an opposed order led.", "A distortion to a lower symmetry shifts atoms by up to 0.10 Å, which is averaged out in the structure that is given.", "Another order, which lay 0.1 meV per V above parallel spins in the rougher runs, has no final run on this state's structure. So their lead may be smaller."]}}